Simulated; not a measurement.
{"formula": "Sc6CoIn2", "space_group": "P-62m", "property": "magnetic ground state among collinear orders", "method": {"name": "r²SCAN", "program": "dft", "known_error": "On metals of V to Ni other than oxides and halides in our tests, it told rightly whether a magnet has a net moment or is an antiferromagnet in 82 of 96, made strong magnets' net moments 14% too large on average, and gave moments to 13 of 22 that have no magnetic order. Its competing phases and elements may have used any of our builds. Put on one zero, their energies agreed within 0.13 meV per atom in nine of ten, but about one magnetic run in fifty ended in another state."}, "notes": ["The moments are spins alone, and a site's is that within a sphere whose radius is about 0.4 of its atom's shortest bond.", "A label such as Sc1 counts that element's sites, in the structure's order.", "The polarisation is averaged over about 0.1 eV.", "Moments that are too large can reverse the polarisation's sign, as they do in iron.", "r²SCAN puts the magnetic metals Cr, Fe and Co too low in energy beside many of their compounds, so one that has been made can seem unstable, most of all where that element is among its competing phases.", "In our tests r²SCAN made most magnetic metals' net moments too large, a few by over half. A weak moment can be several times too large, and even a large one may not be real."], "caution": "Some of these results are doubtful; see the notes after them.", "structure": {"cell": {"a": 8.162, "c": 3.455}, "sites": [["Sc", "3f", 0.3875, 0, 0], ["Sc", "3g", 0.7589, 0, 0.5], ["Co", "1a", 0, 0, 0], ["In", "2d", "1/3", "2/3", 0.5]], "relaxed_in": "r²SCAN", "starting_structure": "a calculated one from the Alexandria database"}, "values": {"magnetic_order": "ferromagnetic", "kind_of_order_is_decided_in_this_method": true, "net_moment_μB_per_formula_unit": 2.97, "magnetisation_T": 0.17, "site_moments_μB": {"Sc1": 0.32, "Sc2": 0.05, "Co": 1.06, "In": -0.06}, "spin_polarisation_at_fermi_level_percent": 79, "list_of_orders": [{"order": "parallel spins", "energy_meV_per_magnetic_atom": 0}, {"order": "spins opposed in none of the Sc1–Sc1 pairs at 3.47 Å, none of the Co–Co pairs at 3.47 Å and 1/4 of the Co–Sc1 pairs at 7.12 Å (0.3 μB on only 2/3 of the Sc)", "energy_meV_per_magnetic_atom": 73}, {"order": "spins opposed in none of the Sc1–Sc1 pairs at 3.47 Å, none of the Co–Co pairs at 3.47 Å and all of the Co–Sc1 pairs at 7.12 Å (0.3 μB on only 1/3 of the Sc)", "energy_meV_per_magnetic_atom": 158}]}, "ground_state": {"method": "r²SCAN", "program": "dft", "energy_above_hull_meV_per_atom": 32}, "notes_on_the_results": {"notes": ["By their coarse meshes of k-points, the list's energies can be several meV off.", "This is the lowest state found from eight collinear starts. The list's distances and energies, per Co, are from rougher runs with fewer k-points, on the structure relaxed from parallel spins. With the two compared states relaxed and with the full k-points, the best other state lies 36 meV per Co higher. The best other state turns over less often than the simplest orders do, as with two layers up and two down, or unevenly, as with one spin in four. Against parallel spins, the lowest of the simplest lies at +137 meV per Co with the full k-points. The list leaves out further states, from +176 up.", "The best other state, which lay at +73 meV per Co in the rougher runs, has relaxed into a structure that differs from the ground state's by a strain of up to 0.7% and shifts of up to 0.21 Å. A start with parallel spins that is relaxed from there reaches no clearly lower form."]}}